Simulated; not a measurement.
{"subject": "Diffusion of one Fe adatom on TiN(111), with a full layer of O in the places of the next N", "series": ["Adatoms on TiN(111), with a full layer of O in the places of the next N, in which the adatom changes"], "substrate": "The cell has Ti₄₈N₃₆O₂₄ and one adatom, in 10.35 × 10.35 Å at 120°, and is 24.7 Å high. The slab was cut from the bulk crystal, with 7 atomic layers, of which 4 are Ti. The lowest 3 are held at the bulk's places. A held layer of O covers its back. Its lattice constants are r²SCAN+rVV10's. The full, ordered layer is an idealised ending. The clean slab was relaxed in each semilocal method, also from one random shake, which found nothing lower by over 0.02 eV.", "method": {"r²SCAN+rVV10": "Plane-wave PAW in the DFT code, with a cutoff of 570 eV (the middle of a smooth one), 3 × 3 k-points centred on Γ, Gaussian smearing of 0.15 eV extrapolated to zero, and a dipole correction. Spin is collinear, with a free moment. Each site and saddle is converged to 0.03 eV/Å on DFT's own forces, and each saddle's DFT curvature along its path is negative or nearly zero, unless a doubt says otherwise. Forces had an SCF tolerance of 1e-6 eV an atom, which is looser than the default. Each energy had the default, and the program's search for lower electronic states.", "rev-vdW-DF2": "Converged in the same way in the same cell, with a cutoff of 510 eV. Its points began at r²SCAN+rVV10's, and it had no search of its own for other sites or paths.", "RPBE": "Converged in the same way in the same cell, with a cutoff of 510 eV. Its points began at r²SCAN+rVV10's, and it had no search of its own for other sites or paths.", "search": "The learned potential PET-MAD-S v1.6.0, corrected to this case's 17 r²SCAN+rVV10 points, proposed the structures. From 6 unlike places it found 2 sites and traced 2 paths between sites. Exchange with the surface's atoms isn't covered. Every energy here is DFT's, but which sites a saddle joins, and the stability of each point in other directions, rest on that corrected potential.", "left_out": "The energies have no zero-point or thermal part, and no spin–orbit coupling. The cell is neutral, and the surface has no defects but those named."}, "known_errors": ["Against 87 measured barriers on flat faces, mostly of metals, r²SCAN+rVV10's median error is 26% (0.08 eV), more often too high than too low, which misses our mark of 20%. Between cases that share an adatom or a substrate and differ by over 0.1 eV, it has the right order in 169 of 186 pairs, with a mean error of 47% of the mean difference. The measurements have errors too, and those of different laboratories sometimes differ severalfold. Only 9 of them aren't on metals (Ge(001), Si(001), TiO2(110), graphene), and there the median error is 31% (0.09 eV), or 26% in PBEsol.", "Against 26 measured adsorption energies of metal atoms, nearly all on metals, r²SCAN+rVV10's median error is 26% (0.53 eV; always guessing the measured median gives 15%), and it binds too strongly in 21. That misses our mark of 10%.", "A harder search from other starts, begun on another potential, was made for 19 random cases of this sort (4 slower ones, on the less symmetric faces above all, had not ended, and may do worse). It changed 1 of 18 barriers by over 0.03 eV (+0.12 eV), and 3 more had a value in only one of the searches. Rearranged structures are only met by chance, and it met one over 0.1 eV below the usual search's lowest in 4 of those cases. In one its lowest site was 0.1 eV (3%) lower.", "Thicker or wider slabs of this sort weren't tried with an adatom."], "meanings": "An adsorption energy is from the clean slab and the free atom, and is negative where the atom binds. A barrier for hopping is the highest saddle on the lowest route that was found from the adatom's lowest site to a copy of it, less that site's energy. A structure counts as rearranged, and not as a site, if an atom of the slab has left its place, or if the adatom lies over 2 Å below where it would touch the slab from above (by covalent radii).", "energies_eV": {"barrier for hopping, in the easiest direction": {"r²SCAN+rVV10": 0.525, "rev-vdW-DF2": 0.699, "RPBE": 0.526}, "adsorption energy": {"r²SCAN+rVV10": -2.915, "rev-vdW-DF2": -3.132, "RPBE": -2.305}}, "agreement_between_methods": ["The barrier for hopping spans 0.174 eV among these 3 methods, or 30% of their mean size.", "The adsorption energy spans 0.827 eV among these 3 methods, or 30% of their mean size.", "They agree on the sign of each energy that more than one of them gives."], "rates_per_second": {"about": "At 25, 100, 250 and 400 °C, for crossing one copy of that saddle from the site that its barrier counts from, by transition-state theory with no tunnelling or recrossing. Every method takes r²SCAN+rVV10's prefactors, which treat the adatom alone, on a held slab, as a quantum harmonic oscillator. The prefactors haven't been checked against measurements, and an error of 0.1 eV in a barrier changes a rate 49-fold at 25 °C and 5.6-fold at 400 °C.", "hopping, in the easiest direction": {"prefactor": "5.2e12, 5.1e12, 5.1e12, 5.1e12 (from vibrations of 5.7, 6.4 and 6.4 THz at the site, and 6.6 and 6.9 THz across the saddle)", "r²SCAN+rVV10": "6.9e3, 4.2e5, 4.5e7, 6.0e8", "rev-vdW-DF2": "7.9e0, 1.9e3, 9.4e5, 3.0e7", "RPBE": "6.6e3, 4.0e5, 4.4e7, 5.9e8", "fastest_over_slowest": "8.7e2, 2.2e2, 47, 20"}}, "routes_in_r²SCAN+rVV10": {"barrier for hopping, in the easiest direction": "Routes of this height span the whole plane. On the corrected potential one of them has 2 moves, of 1.7 and 1.7 Å, and advances by (0.0, -3.0) Å."}, "sites_and_saddles_in_r²SCAN+rVV10": {"lowest site": {"nearest_neighbours_A": "3 O at 1.94, 1 Ti at 2.67, 2 Ti at 2.68", "height_over_the_clean_slab's_outermost_atom_A": 1.0, "most_displaced_atom_of_the_slab": "O, by 0.14 Å", "adatom's_Bader_charge_e": 1.15, "adatom's_Hirshfeld_moment_muB": 3.25, "cell's_moment_muB": 3.19, "change_in_the_work_function_eV": -1.04, "atoms_around_the_adatom_A": "Fe 0.00 0.00 0.00; O -1.74 0.00 -0.86; O 0.87 -1.50 -0.86; O 0.87 1.50 -0.86; Ti -0.88 -1.53 -2.01; Ti -0.88 1.53 -2.01; Ti 1.77 0.00 -2.01; N 0.00 0.00 -3.17; O -1.72 -2.99 -0.99; O -1.72 2.99 -0.99; O 3.45 0.00 -0.99; Ti -3.42 0.00 -1.91; Ti 1.71 -2.96 -1.91; Ti 1.71 2.97 -1.91"}, "saddle of the hop": {"energy_over_the_lowest_site_eV": 0.525, "nearest_neighbours_A": "2 O at 1.92, 1 Ti at 2.44", "height_over_the_clean_slab's_outermost_atom_A": 1.27, "most_displaced_atom_of_the_slab": "Ti, by 0.18 Å", "adatom's_Bader_charge_e": 1.08, "adatom's_Hirshfeld_moment_muB": 3.22, "cell's_moment_muB": 3.31, "change_in_the_work_function_eV": -1.31, "adatom's_rough_share_of_the_motion_along_the_path": 0.83, "atoms_around_the_adatom_A": "Fe 0.00 0.00 0.00; O -0.30 1.51 -1.14; O -0.30 -1.51 -1.14; Ti 0.57 0.00 -2.37; O 2.23 0.00 -1.22; O -2.87 0.00 -1.23; Ti -2.06 1.51 -2.23; Ti -2.06 -1.51 -2.23; N -1.18 0.00 -3.45; Ti 0.54 3.00 -2.20; Ti 0.54 -3.00 -2.20; O 2.27 2.97 -1.25; O 2.27 -2.97 -1.25; N 1.43 1.51 -3.46; N 1.43 -1.51 -3.46; Ti 3.14 1.48 -2.18; Ti 3.14 -1.48 -2.18"}, "other site 1": {"energy_over_the_lowest_site_eV": 0.423, "nearest_neighbours_A": "2 O at 1.99, 1 O at 2.00, 1 Ti at 2.39", "height_over_the_clean_slab's_outermost_atom_A": 1.21, "most_displaced_atom_of_the_slab": "Ti, by 0.25 Å", "adatom's_Bader_charge_e": 1.21, "adatom's_Hirshfeld_moment_muB": 3.39, "cell's_moment_muB": 3.47, "change_in_the_work_function_eV": -1.35, "atoms_around_the_adatom_A": "Fe 0.00 0.00 0.00; O -0.82 1.45 -1.09; O -0.82 -1.45 -1.09; O 1.68 0.00 -1.09; Ti 0.01 0.00 -2.39; O -3.41 0.00 -1.18; O 1.72 -2.96 -1.18; O 1.72 2.96 -1.18; Ti -2.59 1.52 -2.14; Ti -2.59 -1.52 -2.14; Ti -0.01 3.00 -2.14; Ti -0.01 -3.00 -2.14; Ti 2.62 1.49 -2.13; Ti 2.62 -1.49 -2.13; N -1.74 0.00 -3.41; N 0.88 -1.51 -3.41; N 0.88 1.51 -3.41"}}, "clean_surface": {"work_function_eV": {"r²SCAN+rVV10": 5.64, "rev-vdW-DF2": 5.91, "RPBE": 5.61}, "top_layer's_d_band_centre_from_the_Fermi_level_eV": {"r²SCAN+rVV10": {"Ti": 0.68}}}, "free_atom": {"moment_muB": {"r²SCAN+rVV10": 4.0, "rev-vdW-DF2": 4.0, "RPBE": 4.0}}, "run_times": ["r²SCAN+rVV10 relaxation of a clean slab (108 atoms): 578 s on 16 vCPUs (AMD EPYC).", "search for sites and paths on the learned potential PET-MAD-S v1.6.0 (109 atoms): 133 s on 8 vCPUs (Intel Xeon).", "r²SCAN+rVV10 single points that steer the search in the DFT code, 4 runs (109 atoms): 14 to 27 s each on one H100.", "search for sites and paths on the learned potential PET-MAD-S v1.6.0, corrected to the DFT points so far, 4 runs (109 atoms): 97 to 208 s each on 8 vCPUs (AMD EPYC, Intel Xeon).", "r²SCAN+rVV10 points that settle a minimum, and its search for lower states, in the DFT code, 2 runs (109 atoms): 73 to 77 s each on one H100.", "r²SCAN+rVV10 points that settle a saddle, and its search for lower states, in the DFT code (109 atoms): 73 s on one H100.", "r²SCAN+rVV10 single point of a clean slab, with the search for lower states, in the DFT code (108 atoms): 621 s on 16 vCPUs (AMD EPYC).", "r²SCAN+rVV10 states of a free atom in the DFT code (1 atoms): 213 s on 8 vCPUs (AMD EPYC).", "r²SCAN+rVV10 single points for the adatom's vibrations in the DFT code, 2 runs (109 atoms): 51 to 66 s each on one H100.", "rev-vdW-DF2 relaxation of a clean slab, 2 runs (108 atoms): 31 to 286 s each on 16 vCPUs (AMD EPYC).", "rev-vdW-DF2 single point of a clean slab, with the search for lower states, in the DFT code (108 atoms): 261 s on 16 vCPUs (AMD EPYC).", "rev-vdW-DF2 states of a free atom in the DFT code (1 atoms): 270 s on 8 vCPUs (AMD EPYC).", "rev-vdW-DF2 points that settle a minimum, and its search for lower states, in the DFT code (109 atoms): 44 s on one H100.", "rev-vdW-DF2 points that settle a saddle, and its search for lower states, in the DFT code (109 atoms): 88 s on one H100.", "RPBE relaxation of a clean slab, 2 runs (108 atoms): 24 to 261 s each on 16 vCPUs (AMD EPYC).", "RPBE single point of a clean slab, with the search for lower states, in the DFT code (108 atoms): 226 s on 16 vCPUs (AMD EPYC).", "RPBE states of a free atom in the DFT code (1 atoms): 70 s on 8 vCPUs (AMD EPYC).", "RPBE points that settle a minimum, and its search for lower states, in the DFT code (109 atoms): 45 s on one H100.", "RPBE points that settle a saddle, and its search for lower states, in the DFT code (109 atoms): 91 s on one H100."]}